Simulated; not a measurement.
{"formula": "CuZn2InS4", "space_group": "I-42m", "property": "second-order optical susceptibility", "method": {"name": "r²SCAN perturbation theory to third order, for the electrons at low frequency with the ions held", "program": "The DFT code, with our own scripts for the figures over directions", "known_error": "In our tests on CdTe, ZnGeP₂, GaAs and ZnO, whose gaps in r²SCAN are under 1.5 eV, the largest entries were 1.2, 1.2, 1.35 and 3.2 times those measured with infrared light (ZnO's by Zu et al., arXiv:2304.14532), and a smaller entry was far rougher."}, "notes": ["The response has local fields but no excitons, and keeps r²SCAN's own gap, which is about 1.2 eV on its k-mesh, though a mesh can miss the band edges.", "d is half of χ⁽²⁾, in Voigt's notation with x, y and z along a, b and c. Symmetry, and Kleinman's at low frequency, gives the entries that aren't listed, and all change sign in the inverted crystal.", "A powder's d is Kurtz and Perry's root mean square over orientations, which ignores phase matching. The largest d is a size, without its sign.", "Where copper's 3d shell is filled, it lies too high in r²SCAN, which tends to make the gap far too narrow, so the electrons' response may be several times too large.", "A direction in square brackets is a lattice vector's.", "The remaining notes are on the crystal's structure and ground state.", "r²SCAN puts Cu's and Ag's filled d levels too high, so such a compound's gap is typically 0.6 to 1.1 eV too narrow, and can close."], "values": {"powder_d_pm_per_V": 4.32, "largest_d_with_pump_and_harmonic_polarised_alike_pm_per_V": 5.9, "light_polarised_for_that_d": "along [221]", "d_pm_per_V": {"d14": 5.11}, "refractive_indices_for_light_polarised": {"across c": 2.575, "along c": 2.547}, "miller_ratio_pm_per_V": 0.025}, "structure": {"cell": {"a": 5.453, "c": 10.956}, "sites": [["Cu", "2a", 0, 0, 0], ["Zn", "4d", 0, 0.5, 0.25], ["In", "2b", 0, 0, 0.5], ["S", "8i", 0.2362, 0.2362, 0.1286]], "relaxed_in": "r²SCAN", "starting_structure": "a calculated one from the Materials Project"}, "ground_state": {"method": "r²SCAN", "program": "dft", "energy_above_hull_meV_per_atom": 5, "magnetic_order": "none"}, "notes_on_the_results": {"notes": ["Miller's ratio is the powder's d over the cube of the mean linear susceptibility. The run bounds its own numerical error at 0.06 pm/V in an entry of d."]}, "run_times": {"this_property": ["r²SCAN DFPT Raman tensors and χ⁽²⁾ with their ground state (8 atoms, 5×5×5 k-mesh, 640-point k-mesh for the field's response in a reduced basis): 18 min on 16 vCPUs (AMD EPYC)."]}}